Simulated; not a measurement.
{"material": "amorphous Zn₅₇Ga₃₂Hf₁₁ oxide", "family": "amorphous oxide semiconductors", "design": {"base": "Zn", "second": "Ga", "second_percent": 32, "third": "Hf", "third_percent": 11, "fourth": null, "fourth_percent": 0}, "nominal_atomic_percent": {"Ga": 14.1, "Hf": 4.85, "O": 55.95, "Zn": 25.11}, "method": "The learned potential PET-MAD-S 1.6 cooled 6 melts of about 100 atoms (starting temperature 3000 to 3300 K) at 65 to 74 K/ps, with its pressure corrected to DFT's, to 45% of their starting temperature, and then to 300 K in a few ps. r²SCAN+rVV10 then relaxed each glass's atoms and volume at 0 K. Springs kept the hot anions from pairing. So fast a quench leaves more disorder than a real glass has, and the composition may really crystallise or unmix. VASP then calculated the cells in r²SCAN+rVV10 at one k-point, without spin. A cell counts as relaxed if no force is over 0.15 eV/Å. A learned potential proposes how the ions follow a strain or a field, and directions in which it slides are pinned. That can leave one cell's modulus a fifth too high. The moduli are Voigt's averages, an upper bound. Neighbours are counted within 1.32 times the cation's usual distance to its three nearest anions, and their means are over the cations. The mean bond length averages each kind of bond's median. The formation energy is from the elements' crystals and molecules, whose runs had their own cutoff and k-meshes, with no correction. The electrons' responses are plain r²SCAN's. ε∞ is from our DFT code, by perturbation theory on a 3×3×3 mesh, with the cells as VASP had relaxed them. The ions' part of κ is VASP's, with Born charges from a finite field at one k-point. The spectrum is VASP's, of independent electrons on a 3×3×3 mesh, with the empty bands raised by HSE06's shift. Tauc's line is fitted where α is 30,000 to 200,000 per cm, and no gap is given where it ends well below the cells' lowest transitions. The index is at 633 nm, from our DFT code's ε∞, with that spectrum's dispersion.", "check_against_measurements": {"summary": "Against measurements on dense films and bulk glasses of oxides and oxynitrides, this method's mean error, and its root-mean-square error in a change, were: density 1% low and 5% (45 cases); Young's modulus 18% low and 21% (29 cases); index 1% high and 3% (34 cases); dielectric constant κ 3% low and 37% (76 cases); Tauc gap 13% low and 23% (31 cases, and 1 with no value). Over amorphous materials of all sorts, they were 1% high and 2% for 50 bond lengths, and 1% high and 13% for 53 coordination numbers. No formation energy or thermal conductivity was compared. Those cases had ε∞ from VASP's finite field at one k-point, so the index and κ with our DFT code's ε∞ haven't been compared with measurements.", "properties": {"density": {"bar": "met", "least_change_taken_as_resolved": "12%"}, "Young's modulus": {"bar": "missed, with an error in a change of 21% (23% among films), against a bar of 11% and 64% for predicting no change", "least_change_taken_as_resolved": "26%"}, "refractive index": {"bar": "missed, with an error in a change of 4.1% among films, against a bar of 3.5% and 19% for predicting no change", "least_change_taken_as_resolved": "7%"}, "dielectric constant κ": {"bar": "missed, with an error in a change of 37% (45% among films), against a bar of 15% and 90% for predicting no change", "least_change_taken_as_resolved": "57%"}, "mean bond length": {"bar": "missed, with an error in a change of 2.7% among films, against a bar of 2% and 22% for predicting no change", "least_change_taken_as_resolved": "4%"}, "mean coordination number": {"bar": "missed, with an error in a change of 13% (15% among films), against a bar of 10% and 69% for predicting no change", "least_change_taken_as_resolved": "17%"}}}, "density_g_per_cm3": {"mean": 6.126, "standard_error": 0.051, "cells": 6}, "youngs_modulus_gpa": {"mean": 107.054, "standard_error": 2.186, "cells": 6}, "refractive_index": {"mean": 2.024, "standard_error": 0.01, "cells": 4}, "static_dielectric_constant": {"mean": 14.293, "standard_error": 0.59, "cells": 4}, "mean_coordination": {"mean": 4.612, "standard_error": 0.011, "cells": 6}, "mean_bond_length_angstrom": {"mean": 1.978, "standard_error": 0.002, "cells": 6}, "formation_energy_ev_per_atom": {"mean": -2.024, "standard_error": 0.008, "cells": 6}, "reuss_lower_bound_on_youngs_modulus_gpa": 98.471, "neighbours": {"Ga": {"O": {"number": 4.488, "median_distance_angstrom": 1.886}}, "Hf": {"O": {"number": 6.103, "median_distance_angstrom": 2.091}}, "O": {"Ga": {"number": 1.129, "median_distance_angstrom": 1.886}, "Hf": {"number": 0.53, "median_distance_angstrom": 2.091}, "Zn": {"number": 1.973, "median_distance_angstrom": 2.0}}, "Zn": {"O": {"number": 4.393, "median_distance_angstrom": 2.0}}}, "notes_on_the_results": {"remarks": ["HSE06's highest filled and lowest empty levels at Γ, which may be a defect's, lie 3.33, 3.32, 3.28, 3.25 eV apart in the cells. It puts the six levels on each side of the gap 1.29 eV further apart, on average, than r²SCAN does.", "No Tauc gap is given, since the fitted line ends below the cells' lowest transitions.", "The cells' own indices are 2.042, 2.029, 2.030, 1.993, and those cells' mean density is 6.147 g/cm³."]}, "run_times": ["r²SCAN response to a field in our DFT code, 4 runs (100 atoms): 32 to 36 s each on one H100."]}